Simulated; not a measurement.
{"formula": "C30H30ClNO6S", "space_group": "P1", "property": "Bader charges", "method": {"name": "r²SCAN+rVV10, with Bader's analysis of the density", "program": "our DFT code", "known_error": "In our tests on over 100 crystals, our DFT code's and VASP's mean charges of an element differed by 0.01 e in the median, and by about 0.3 e at most, in perchlorates, where our DFT code's match a calculation with all the electrons."}, "notes": ["Sites are numbered by element in the order of the structure's list, and are given only where an element's atoms differ by 0.05 e or more.", "A Bader charge is not an oxidation state: in a salt it's usually smaller, and in an alloy it also counts how the atoms share the space.", "Our own script averages the atoms' charges, and gives any maximum of the density on a bond between two like atoms of a non-metal or metalloid to those atoms.", "The remaining notes are on the crystal's structure and ground state.", "In a crystal of molecules, the gap in r²SCAN+rVV10 was typically 35 to 45% narrower than by G₀W₀ in our tests."], "structure": {"cell": {"a": 7.988, "b": 9.189, "c": 10.115, "alpha": 68.39, "beta": 78.24, "gamma": 84.27}, "sites": [["C", "1a", 0, 0, 0], ["C", "1a", 0.0043, 0.8447, 0.5839], ["C", "1a", 0.035, 0.4766, 0.8915], ["C", "1a", 0.1201, 0.4747, 1.0122], ["C", "1a", 0.1328, 0.8341, 0.2506], ["C", "1a", 0.1396, 0.1402, 0.3772], ["C", "1a", 0.1599, 0.0347, 0.0154], ["C", "1a", 0.2281, 0.9513, 0.138], ["C", "1a", 0.237, 0.2805, 0.3685], ["C", "1a", 0.2564, -0.0003, 0.4454], ["C", "1a", 0.32, 0.2129, 0.5003], ["C", "1a", 0.3251, 0.0506, 0.549], ["C", "1a", 0.3876, 0.2906, 0.5713], ["C", "1a", 0.3945, 0.9605, 0.6701], ["C", "1a", 0.4582, 0.2031, 0.6925], ["C", "1a", 0.46, 0.0374, 0.7432], ["C", "1a", 0.503, 0.8001, 0.9341], ["C", "1a", 0.5205, 0.4329, 0.7254], ["C", "1a", 0.6349, 0.429, 0.1859], ["C", "1a", 0.6721, 0.2746, 0.1965], ["C", "1a", 0.6974, 0.4846, 0.2763], ["C", "1a", 0.7709, 0.1761, 0.2931], ["C", "1a", 0.7983, 0.3879, 0.3729], ["C", "1a", 0.8368, 0.234, 0.3811], ["C", "1a", 0.9039, 0.9736, 0.566], ["C", "1a", 0.9066, 0.8824, 0.1145], ["C", "1a", 0.9353, 0.0852, 0.862], ["C", "1a", 0.9451, 0.6957, 0.7021], ["C", "1a", 0.9618, 0.135, 0.4742], ["C", "1a", 0.9706, 0.8006, 0.2404], ["H", "1a", 0.0863, 0.3838, 0.8499], ["H", "1a", 0.0362, 0.0874, 0.7703], ["H", "1a", 0.071, 0.5711, 0.0491], ["H", "1a", 0.0922, 0.3652, 0.1033], ["H", "1a", 0.123, 0.1439, 0.2717], ["H", "1a", 0.1537, 0.3825, 0.3678], ["H", "1a", 0.2587, 0.4829, 0.9783], ["H", "1a", 0.2349, 0.1252, 0.9279], ["H", "1a", 0.3332, 0.3171, 0.2695], ["H", "1a", 0.3552, 0.9754, 0.145], ["H", "1a", 0.3633, -0.0101, 0.3617], ["H", "1a", 0.3837, 0.417, 0.5334], ["H", "1a", 0.3961, 0.8339, 0.7064], ["H", "1a", 0.3679, 0.7724, 0.9538], ["H", "1a", 0.3894, 0.4809, 0.7251], ["H", "1a", 0.5564, 0.5023, 0.1098], ["H", "1a", 0.5448, 0.7678, 1.0374], ["H", "1a", 0.5804, 0.7365, 0.8695], ["H", "1a", 0.5782, 0.4608, 0.8012], ["H", "1a", 0.5958, 0.4839, 0.6169], ["H", "1a", 0.6635, 0.6027, 0.2731], ["H", "1a", 0.7989, 0.0564, 0.2983], ["H", "1a", 0.7777, 0.9617, 0.6331], ["H", "1a", 0.7818, 0.8552, 0.1046], ["H", "1a", 0.8482, 0.4318, 0.4429], ["H", "1a", 0.8994, 0.2067, 0.8504], ["H", "1a", 0.8968, 0.4659, 0.9246], ["H", "1a", 0.8222, 0.0317, 0.8568], ["H", "1a", 0.8977, 0.7101, 0.3293], ["H", "1a", 0.9715, 0.1918, 0.5507], ["O", "1a", 0.0722, 0.623, 0.7722], ["O", "1a", 0.1183, 0.5945, 0.4899], ["O", "1a", 0.3991, 0.7228, 0.3708], ["O", "1a", 0.5236, 0.2662, 0.7725], ["O", "1a", 0.5259, 0.9644, 0.8661], ["O", "1a", 0.7987, 0.6533, 0.7352], ["N", "1a", 0.1746, 0.8472, 0.5093], ["S", "1a", 0.2159, 0.733, 0.4092], ["Cl", "1a", 0.5917, 0.2053, 0.0837]], "relaxed_in": "r²SCAN+rVV10", "starting_structure": "a measured one from the Crystallography Open Database"}, "values": {"mean_charges_e": {"C": 0.15, "H": 0.05, "O": -1.24, "N": -1.33, "S": 3.09, "Cl": -0.25}, "charges_of_unlike_sites_e": {"C1": 0.0, "C2": 0.34, "C3": 0.43, "C4": -0.01, "C5": -0.22, "C6": 0.03, "C7": -0.03, "C8": -0.02, "C9": 0.01, "C10": 0.36, "C11": -0.02, "C12": -0.04, "C13": -0.01, "C14": -0.02, "C15": 0.53, "C16": 0.52, "C17": 0.45, "C18": 0.46, "C19": 0.0, "C20": 0.02, "C21": -0.02, "C22": 0.0, "C23": -0.03, "C24": -0.01, "C25": 0.0, "C26": -0.02, "C27": -0.03, "C28": 1.68, "C29": 0.05, "C30": -0.02, "H1": 0.04, "H2": 0.04, "H3": 0.03, "H4": 0.03, "H5": 0.02, "H6": 0.04, "H7": 0.01, "H8": 0.07, "H9": 0.02, "H10": 0.09, "H11": 0.06, "H12": 0.09, "H13": 0.07, "H14": 0.04, "H15": 0.03, "H16": 0.06, "H17": 0.03, "H18": 0.08, "H19": 0.07, "H20": 0.04, "H21": 0.07, "H22": 0.08, "H23": 0.09, "H24": 0.05, "H25": 0.05, "H26": 0.04, "H27": 0.07, "H28": 0.05, "H29": 0.08, "H30": 0.04, "O1": -1.14, "O2": -1.38, "O3": -1.38, "O4": -1.15, "O5": -1.15, "O6": -1.24}, "mean_basin_volumes_Å3": {"C": 9.7, "H": 6.7, "O": 16.4, "N": 11.2, "S": 5.8, "Cl": 30.3}}, "ground_state": {"method": "r²SCAN+rVV10", "program": "our DFT code", "energy_above_hull_meV_per_atom": 230, "magnetic_order": "none"}, "notes_on_the_results": {"notes": ["The basins leave out 6% of the cell, where the density is under 0.001 electrons per bohr³.", "The remaining notes are on the crystal's structure and ground state.", "Its volume ends 5% smaller than in the measured structure from which it began. The calculation leaves out thermal and zero-point expansion."]}, "run_times": {"this_property": ["Our DFT code, r²SCAN+rVV10 single point with Bader charges (69 atoms, 60 k-points): 56 s on 16 vCPUs (AMD EPYC)."]}}